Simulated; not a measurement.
{"formula": "RaSrCo2O6", "space_group": "Amm2", "property": "magnetic ground state among collinear orders", "method": {"name": "r²SCAN+U (U = 2.3 eV on Co)", "program": "dft", "known_error": "On oxides and halides with a U in our tests, it told rightly whether a magnet has a net moment or is an antiferromagnet in 158 of 184, missed measured ordered moments by 0.3 μB on average, and gave an order to 10 of 11 that really have none."}, "notes": ["The moments are spins alone, and a site's is that within a sphere whose radius is about 0.4 of its atom's shortest bond.", "A label such as O1 counts that element's sites, in the structure's order.", "The values with spin–orbit coupling rest on a further run, with no atom moved and the spins started along c. All the others leave it out.", "One compound that might be among its lowest competing phases, Ra₈Co₇O₂₁ (structure by analogy, space group Fdd2, with 72 atoms in its primitive cell), went uncalculated, so the energy above the hull may be too low.", "Nearly all the compounds of Ra from which the hull is built are copies of like elements' compounds, so a missing competing phase is likelier than usual.", "In our tests on oxides, the gap in r²SCAN with a U missed measured ones by 0.5 eV on average, and was about as often too wide as too narrow.", "With a U, an order of the d orbitals can distort a crystal far more than it really does."], "caution": "Some of these results are doubtful; see the notes after them.", "values": {"magnetic_order": "antiferromagnetic", "kind_of_order_is_decided_in_this_method": false, "net_moment_μB_per_formula_unit": 0.0, "site_moments_μB": {"Co": [0.97, -0.97], "O1": [0.03, -0.03], "O2": [0.04, -0.04]}, "with_spin_orbit": {"sizes_of_spin_moments_μB": {"Co": 0.97}}, "without_it_on_the_same_k_points": {"sizes_of_spin_moments_μB": {"Co": 0.97}}, "list_of_orders": [{"order": "the ground state's order (spins opposed in none of the Co–Co pairs at 2.38 Å and 2/3 at 5.64 Å)", "energy_meV_per_magnetic_atom": -0.4}, {"order": "parallel spins", "energy_meV_per_magnetic_atom": 0}, {"order": "spins opposed in half of the Co–Co pairs at 2.38 Å and 2/3 at 5.64 Å", "energy_meV_per_magnetic_atom": 21}, {"order": "spins opposed in half of the Co–Co pairs at 2.38 Å and none at 5.64 Å", "energy_meV_per_magnetic_atom": 21}, {"order": "spins opposed in all of the Co–Co pairs at 2.38 Å and 2/3 at 5.64 Å", "energy_meV_per_magnetic_atom": 35}]}, "structure": {"cell": {"a": 4.752, "b": 5.643, "c": 9.755}, "sites": [["Ra", "2a", 0, 0, 0], ["Sr", "2b", 0.5, 0, 0.3338], ["Co", "4c", 0.2494, 0, 0.6657], ["O", "2a", 0, 0, 0.5147], ["O", "2b", 0.5, 0, 0.8149], ["O", "4d", 0, 0.2217, 0.7406], ["O", "4e", 0.5, 0.2209, 0.5919]], "relaxed_in": "r²SCAN+U (U = 2.3 eV on Co)", "starting_structure": "a guess, made by putting other elements into another crystal's structure, with its cell estimated from like compounds, by learned potentials and a fit to DFT's volumes"}, "ground_state": {"method": "r²SCAN+U", "program": "dft", "energy_above_hull_meV_per_atom": 38}, "notes_on_the_results": {"notes": ["By their coarse meshes of k-points, the list's energies can be several meV off.", "The crystal's structure is within 0.1 Å of space group P-6m2.", "The crystal's relaxation began in space group P-6m2 with 10 atoms in the primitive cell, and didn't keep that symmetry.", "The magnetic order is undecided, since the lowest states are too close to rank with confidence. One of them has a net moment of 2.0 μB per formula unit, and the values are for another. Spins are parallel out to 4.75 Å, and opposed in 2/3 of the Co–Co pairs at 5.64 Å and in 2/3 at 6.12 Å. The spins form alternating (011) layers, 4.9 Å apart. In the usual hexagonal axes of the undistorted crystal, they are (100) layers.", "This is the lowest state found from 18 collinear starts. The list's distances and energies, per Co, are from rougher runs with fewer k-points, on the structure relaxed from parallel spins. With the full k-points, and relaxed only where that promised a gain, this state lies 0.4 meV per Co below parallel spins. Relaxing this order promised next to no gain, so its structure is the one to which the parallel start relaxed. The gap depends on the order: in r²SCAN+U and on the same k-points, another state, with a net moment of 2.0 μB per formula unit, has a gap that is 0.10 eV narrower. The list leaves out further states, from +36 up.", "The electrons with a U may settle in several states, and this is the lowest that a search found in this cell. The orbitals with a U have less symmetry than the starting structure, and the atoms were free to follow. A run that starts from free atoms' orbitals, with high parallel spins, ends instead in a metal. Before DFT's relaxation, which may have begun from a structure that a learned potential had relaxed, that lies 23 meV per atom above the lowest state that a search of the orbitals finds."]}}